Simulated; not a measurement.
{"formula": "CrP4O11", "space_group": "P2_1/c", "property": "band gap", "method": {"name": "HSE06, without phonons or spin–orbit coupling", "program": "dft", "known_error": "In our tests on 44 magnetic insulators of 3d metals, HSE06 missed the measured gap, mostly an edge of absorption, by 0.7 eV on average, and was usually too wide."}, "notes": ["Excitations within a partly filled d shell can absorb light far below this gap.", "Coordinates of k are in the reciprocal axes of the conventional cell.", "The remaining notes are on the crystal's structure and ground state.", "r²SCAN+U can choose the wrong magnetic order, or give one to a crystal that really has none."], "caution": "The crystal's structure or ground state is in some doubt; see the notes after the results.", "structure": {"cell": {"a": 5.161, "b": 22.905, "c": 7.439, "beta": 106.48}, "sites": [["Cr", "4e", 0.0327, 0.1202, 0.3638], ["P", "4e", 0.3383, 0.0743, 0.8216], ["P", "4e", 0.2669, 0.6811, 0.5926], ["P", "4e", 0.421, 0.7014, 1.0018], ["P", "4e", 0.477, 0.0426, 0.2202], ["O", "4e", 0.087, 0.0834, 0.6746], ["O", "4e", 0.0113, 0.6687, 0.4533], ["O", "4e", 0.271, 0.6756, 0.1245], ["O", "4e", 0.3372, 0.0643, 0.3542], ["O", "4e", 0.2846, 0.0563, 1.0113], ["O", "4e", 0.2297, 0.699, 0.7877], ["O", "4e", 0.242, 0.5595, 0.2701], ["O", "4e", 0.3059, 0.1811, 0.4952], ["O", "4e", 0.5267, 0.1291, 0.8678], ["O", "4e", 0.4597, 0.5277, 0.7186], ["O", "4e", 0.4486, 0.7295, 0.5394]], "relaxed_in": "r²SCAN+U (U = 1 eV on Cr)", "starting_structure": "a calculated one from the Materials Project"}, "values": {"band_gap_eV": 3.98, "gap_type": "direct", "valence_top_at": "Γ", "conduction_bottom_at": "Γ", "least_direct_gap_eV": 3.98, "sizes_of_the_largest_moments_within_atomic_spheres_μB": {"Cr": 3.17}}, "ground_state": {"method": "r²SCAN+U", "program": "dft", "energy_above_hull_meV_per_atom": 67, "band_gap_eV": 2.33, "magnetic_order": "ferromagnetic", "kind_of_order_is_decided_in_this_method": false}, "notes_on_the_results": {"notes": ["Both edges belong to the majority spin.", "The valence bands are as high at a point near k = (0.2, 0, −0.27), to within 0.01 eV.", "The remaining notes are on the crystal's structure and ground state.", "The crystal's relaxation moved far from the starting structure.", "The magnetic order is undecided, since the lowest states are too close to rank with confidence."]}, "run_times": {"this_property": ["HSE06 single point with band energies (64 atoms, 12 k-points, bands at 7 k-points, spin-polarised): 2.5 min on 32 vCPUs (AMD EPYC)."]}}